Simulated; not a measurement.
{"formula": "ZrC", "space_group": "Fm-3m", "property": "the band gap in LAK, TASK, mTASK or HLE17, semilocal stand-ins for a hybrid", "method": {"name": "a meta-GGA made for gaps, starting from the crystal as relaxed in r²SCAN", "program": "VASP 6.6.1", "settings": {"functional": "TASK"}, "run_in": "TASK", "in_general": "Each meta-GGA is self-consistent on the ground state's structure and magnetic order, without spin–orbit coupling. In our tests against measured gaps, mean errors for s–p semiconductors and wide-gap insulators were: TASK +0.1 and −0.5 eV, mTASK +0.4 and +0.5, LAK −0.2 and −2.4, HLE17 −0.3 and −1.7, and r²SCAN −0.6 and −2.5. All were low for oxides with empty d shells, and TASK averaged −0.7 in oxides and fluorides. VASP gives the levels, and our own scripts find the band edges. Any check in GPAW calls Libxc through a wrapper of our own for LAK and HLE17, and makes some of its PAW files afresh."}, "values": {"band_gap_in_TASK_in_eV": 0, "excess_of_the_least_direct_gap_over_the_band_gap_in_TASK_in_eV": null}, "structure": {"cell": {"a": 4.711}, "sites": [["Zr", "4a", 0, 0, 0], ["C", "4b", 0.5, 0.5, 0.5]], "relaxed_in": "r²SCAN", "starting_structure": "a measured one from the Crystallography Open Database"}, "notes_on_the_results": {"notes": ["Band gap in TASK, by VASP, on the structure that r²SCAN gave: none, so it is a metal.", "Band gap in r²SCAN itself, by our DFT code in the ground state: none, so it is a metal."]}, "run_times": {"this_calculation": ["VASP, TASK ground state and band-edge search (2 atoms, 10×10×10 k-mesh): 22 s on 16 vCPUs (AMD EPYC)."]}}